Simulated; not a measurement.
{"series": "A molecule breaks one of a surface atom's bonds (the etchant: HF; the surface: β-Si₃N₄(0001) with 6.0 NH₂ and 6.0 NH per nm²; the site: 1; the bond: to *NH (a back bond); the atom's end groups: H; the atom's bonds to the solid: 3)", "what_changes": "the proton's relay", "about": "These values are gathered from the members' own records, and the series may have further members that aren't given here. A pair of members is compared in the methods that have both. The methods disagree on it if two put it in opposite orders, each by more than any stated margin, and it's otherwise too close to tell if one is within that margin. Signs are counted likewise. A percentage is null where the mean size is within the margin. Agreement between methods doesn't show that they're right.", "quantities": [{"quantity": "the barrier from the lowest earlier minimum on the surface to the saddle, in eV", "methods_and_checks": ["Plane-wave PAW DFT on slabs in VASP 6.6.1, with no zero-point terms. A learned potential proposed the structures, r²SCAN+rVV10 converged them, and any other method is a single point on those. Where 17 saddles from the same search were set against experiments, mostly for small molecules on silicon and metals, r²SCAN+rVV10's energy from the gas was off by 0.38 eV on average (70% of their mean size), and too low in 16. Against seven measured activation energies of eliminations from silanes, halodisilanes and germanes in the gas, r²SCAN+rVV10 with zero-point terms was off by 0.18 eV on average (8%), and missed our mark on the changes between like reactions (0.28 eV off, or about 100% of their mean size). On those molecules ωB97M-V (7%) and CCSD(T) (5%) met our marks. The highest step of one atom's removal didn't predict the measured activation energies of eight whole etches of Si and SiO₂, and missed our mark. Three of those, all by halogens or their atoms, had a stage for which no path to a stable product was found, and the other five were off by 0.8 eV on average (about 80%). These checks, and any counts of repeated searches, are from calculations in our DFT code, another code. The quickest 26 of 28 steps that were searched afresh in both codes had the same sort of outcome, though in one a search found only a part of the path. Their r²SCAN+rVV10 barriers and other energies differed by a mean 0.018 eV (under 2%), and by at most 0.05 eV but for two reaction energies (0.13 and 0.28 eV), whose searches probably found different products. The other 2 weren't compared. RPBE has no dispersion term, so can put a state that dispersion binds, as it does a large adsorbed molecule, far too high. The methods' agreement is therefore also counted without it. A value “on a cluster” is a hybrid's on the slab, corrected to the named method on a cluster that is cut from it, and so isn't independent of that hybrid's."], "members": [{"member": "H₂O", "note": "Its own record lists a doubt. The bond may stay as a dative one, so this is an addition across it.", "r²SCAN+rVV10": 1.06, "CCSD(T) on a cluster": 1.37, "HSE06-D3(BJ)": 1.13, "rev-vdW-DF2": 1.03, "RPBE": 1.22, "ωB97M-V on a cluster": 1.27}, {"member": "none", "note": "Its own record lists a doubt. The bond may stay as a dative one, so this is an addition across it.", "r²SCAN+rVV10": 1.19, "CCSD(T) on a cluster": 1.34, "HSE06-D3(BJ)": 1.22, "rev-vdW-DF2": 1.12, "RPBE": 1.17, "ωB97M-V on a cluster": 1.22}], "agreement": {"margin": 0.03, "all methods but CCSD(T) on a cluster and RPBE and ωB97M-V on a cluster": {"on_each_member's_sign": {"agree": 2, "disagree": 0}, "on_each_pair's_order": {"agree": 1, "disagree": 0}}, "all methods": {"on_each_member's_sign": {"agree": 2, "disagree": 0}, "on_each_pair's_order": {"agree": 0, "disagree": 1}}, "HSE06-D3(BJ) against r²SCAN+rVV10": {"on_each_member's_sign": {"agree": 2, "disagree": 0}, "on_each_pair's_order": {"agree": 1, "disagree": 0}, "mean_difference": 0.05, "mean_absolute_difference_as_percent_of_the_mean_size": 4.4, "mean_absolute_difference_in_changes_between_members_as_percent_of_their_mean_size": 30.8}, "rev-vdW-DF2 against r²SCAN+rVV10": {"on_each_member's_sign": {"agree": 2, "disagree": 0}, "on_each_pair's_order": {"agree": 1, "disagree": 0}, "mean_difference": -0.05, "mean_absolute_difference_as_percent_of_the_mean_size": 4.4, "mean_absolute_difference_in_changes_between_members_as_percent_of_their_mean_size": 30.8}, "CCSD(T) on a cluster against r²SCAN+rVV10": {"on_each_member's_sign": {"agree": 2, "disagree": 0}, "on_each_pair's_order": {"agree": 0, "disagree": 0, "too_close_to_tell": 1}, "mean_difference": 0.23, "mean_absolute_difference_as_percent_of_the_mean_size": 20.4, "mean_absolute_difference_in_changes_between_members_as_percent_of_their_mean_size": 123.1}, "RPBE against r²SCAN+rVV10": {"on_each_member's_sign": {"agree": 2, "disagree": 0}, "on_each_pair's_order": {"agree": 0, "disagree": 1}, "mean_difference": 0.07, "mean_absolute_difference_as_percent_of_the_mean_size": 8.0, "mean_absolute_difference_in_changes_between_members_as_percent_of_their_mean_size": 138.5}, "ωB97M-V on a cluster against r²SCAN+rVV10": {"on_each_member's_sign": {"agree": 2, "disagree": 0}, "on_each_pair's_order": {"agree": 0, "disagree": 1}, "mean_difference": 0.12, "mean_absolute_difference_as_percent_of_the_mean_size": 10.7, "mean_absolute_difference_in_changes_between_members_as_percent_of_their_mean_size": 138.5}}}, {"quantity": "the largest rise on the whole way from the reactants to the products, any desorption included, in eV", "methods_and_checks": ["Plane-wave PAW DFT on slabs in VASP 6.6.1, with no zero-point terms. A learned potential proposed the structures, r²SCAN+rVV10 converged them, and any other method is a single point on those. Where 17 saddles from the same search were set against experiments, mostly for small molecules on silicon and metals, r²SCAN+rVV10's energy from the gas was off by 0.38 eV on average (70% of their mean size), and too low in 16. Against seven measured activation energies of eliminations from silanes, halodisilanes and germanes in the gas, r²SCAN+rVV10 with zero-point terms was off by 0.18 eV on average (8%), and missed our mark on the changes between like reactions (0.28 eV off, or about 100% of their mean size). On those molecules ωB97M-V (7%) and CCSD(T) (5%) met our marks. The highest step of one atom's removal didn't predict the measured activation energies of eight whole etches of Si and SiO₂, and missed our mark. Three of those, all by halogens or their atoms, had a stage for which no path to a stable product was found, and the other five were off by 0.8 eV on average (about 80%). These checks, and any counts of repeated searches, are from calculations in our DFT code, another code. The quickest 26 of 28 steps that were searched afresh in both codes had the same sort of outcome, though in one a search found only a part of the path. Their r²SCAN+rVV10 barriers and other energies differed by a mean 0.018 eV (under 2%), and by at most 0.05 eV but for two reaction energies (0.13 and 0.28 eV), whose searches probably found different products. The other 2 weren't compared. RPBE has no dispersion term, so can put a state that dispersion binds, as it does a large adsorbed molecule, far too high. The methods' agreement is therefore also counted without it. A value “on a cluster” is a hybrid's on the slab, corrected to the named method on a cluster that is cut from it, and so isn't independent of that hybrid's."], "members": [{"member": "H₂O", "note": "Its own record lists a doubt. The bond may stay as a dative one, so this is an addition across it. It includes the relay's own desorption.", "r²SCAN+rVV10": 1.36, "CCSD(T) on a cluster": 1.37, "HSE06-D3(BJ)": 1.33, "rev-vdW-DF2": 1.29, "RPBE": 1.22, "ωB97M-V on a cluster": 1.31}, {"member": "none", "note": "Its own record lists a doubt. The bond may stay as a dative one, so this is an addition across it.", "r²SCAN+rVV10": 1.19, "CCSD(T) on a cluster": 1.34, "HSE06-D3(BJ)": 1.22, "rev-vdW-DF2": 1.12, "RPBE": 1.17, "ωB97M-V on a cluster": 1.22}], "agreement": {"margin": 0.03, "all methods but CCSD(T) on a cluster and RPBE and ωB97M-V on a cluster": {"on_each_member's_sign": {"agree": 2, "disagree": 0}, "on_each_pair's_order": {"agree": 1, "disagree": 0}}, "all methods": {"on_each_member's_sign": {"agree": 2, "disagree": 0}, "on_each_pair's_order": {"agree": 0, "disagree": 0, "too_close_to_tell": 1}}, "HSE06-D3(BJ) against r²SCAN+rVV10": {"on_each_member's_sign": {"agree": 2, "disagree": 0}, "on_each_pair's_order": {"agree": 1, "disagree": 0}, "mean_difference": 0.0, "mean_absolute_difference_as_percent_of_the_mean_size": 2.4, "mean_absolute_difference_in_changes_between_members_as_percent_of_their_mean_size": 35.3}, "rev-vdW-DF2 against r²SCAN+rVV10": {"on_each_member's_sign": {"agree": 2, "disagree": 0}, "on_each_pair's_order": {"agree": 1, "disagree": 0}, "mean_difference": -0.07, "mean_absolute_difference_as_percent_of_the_mean_size": 5.5, "mean_absolute_difference_in_changes_between_members_as_percent_of_their_mean_size": 0.0}, "CCSD(T) on a cluster against r²SCAN+rVV10": {"on_each_member's_sign": {"agree": 2, "disagree": 0}, "on_each_pair's_order": {"agree": 0, "disagree": 0, "too_close_to_tell": 1}, "mean_difference": 0.08, "mean_absolute_difference_as_percent_of_the_mean_size": 6.3, "mean_absolute_difference_in_changes_between_members_as_percent_of_their_mean_size": 82.4}, "RPBE against r²SCAN+rVV10": {"on_each_member's_sign": {"agree": 2, "disagree": 0}, "on_each_pair's_order": {"agree": 1, "disagree": 0}, "mean_difference": -0.08, "mean_absolute_difference_as_percent_of_the_mean_size": 6.3, "mean_absolute_difference_in_changes_between_members_as_percent_of_their_mean_size": 70.6}, "ωB97M-V on a cluster against r²SCAN+rVV10": {"on_each_member's_sign": {"agree": 2, "disagree": 0}, "on_each_pair's_order": {"agree": 1, "disagree": 0}, "mean_difference": -0.01, "mean_absolute_difference_as_percent_of_the_mean_size": 3.1, "mean_absolute_difference_in_changes_between_members_as_percent_of_their_mean_size": 47.1}}}, {"quantity": "the saddle's energy from the gas, in eV", "methods_and_checks": ["Plane-wave PAW DFT on slabs in VASP 6.6.1, with no zero-point terms. A learned potential proposed the structures, r²SCAN+rVV10 converged them, and any other method is a single point on those. Where 17 saddles from the same search were set against experiments, mostly for small molecules on silicon and metals, r²SCAN+rVV10's energy from the gas was off by 0.38 eV on average (70% of their mean size), and too low in 16. Against seven measured activation energies of eliminations from silanes, halodisilanes and germanes in the gas, r²SCAN+rVV10 with zero-point terms was off by 0.18 eV on average (8%), and missed our mark on the changes between like reactions (0.28 eV off, or about 100% of their mean size). On those molecules ωB97M-V (7%) and CCSD(T) (5%) met our marks. The highest step of one atom's removal didn't predict the measured activation energies of eight whole etches of Si and SiO₂, and missed our mark. Three of those, all by halogens or their atoms, had a stage for which no path to a stable product was found, and the other five were off by 0.8 eV on average (about 80%). These checks, and any counts of repeated searches, are from calculations in our DFT code, another code. The quickest 26 of 28 steps that were searched afresh in both codes had the same sort of outcome, though in one a search found only a part of the path. Their r²SCAN+rVV10 barriers and other energies differed by a mean 0.018 eV (under 2%), and by at most 0.05 eV but for two reaction energies (0.13 and 0.28 eV), whose searches probably found different products. The other 2 weren't compared. RPBE has no dispersion term, so can put a state that dispersion binds, as it does a large adsorbed molecule, far too high. The methods' agreement is therefore also counted without it. A value “on a cluster” is a hybrid's on the slab, corrected to the named method on a cluster that is cut from it, and so isn't independent of that hybrid's."], "members": [{"member": "H₂O", "note": "Its own record lists a doubt. The bond may stay as a dative one, so this is an addition across it.", "r²SCAN+rVV10": -0.38, "CCSD(T) on a cluster": 0.07, "HSE06-D3(BJ)": -0.18, "rev-vdW-DF2": -0.3, "RPBE": 0.57, "ωB97M-V on a cluster": -0.05}, {"member": "none", "note": "Its own record lists a doubt. The bond may stay as a dative one, so this is an addition across it.", "r²SCAN+rVV10": 0.36, "CCSD(T) on a cluster": 0.62, "HSE06-D3(BJ)": 0.49, "rev-vdW-DF2": 0.35, "RPBE": 0.75, "ωB97M-V on a cluster": 0.48}], "agreement": {"margin": 0.03, "all methods but CCSD(T) on a cluster and RPBE and ωB97M-V on a cluster": {"on_each_member's_sign": {"agree": 2, "disagree": 0}, "on_each_pair's_order": {"agree": 1, "disagree": 0}}, "all methods": {"on_each_member's_sign": {"agree": 1, "disagree": 1}, "on_each_pair's_order": {"agree": 1, "disagree": 0}}, "HSE06-D3(BJ) against r²SCAN+rVV10": {"on_each_member's_sign": {"agree": 2, "disagree": 0}, "on_each_pair's_order": {"agree": 1, "disagree": 0}, "mean_difference": 0.165, "mean_absolute_difference_as_percent_of_the_mean_size": 44.6, "mean_absolute_difference_in_changes_between_members_as_percent_of_their_mean_size": 9.5}, "rev-vdW-DF2 against r²SCAN+rVV10": {"on_each_member's_sign": {"agree": 2, "disagree": 0}, "on_each_pair's_order": {"agree": 1, "disagree": 0}, "mean_difference": 0.035, "mean_absolute_difference_as_percent_of_the_mean_size": 12.2, "mean_absolute_difference_in_changes_between_members_as_percent_of_their_mean_size": 12.2}, "CCSD(T) on a cluster against r²SCAN+rVV10": {"on_each_member's_sign": {"agree": 1, "disagree": 1}, "on_each_pair's_order": {"agree": 1, "disagree": 0}, "mean_difference": 0.355, "mean_absolute_difference_as_percent_of_the_mean_size": 95.9, "mean_absolute_difference_in_changes_between_members_as_percent_of_their_mean_size": 25.7}, "RPBE against r²SCAN+rVV10": {"on_each_member's_sign": {"agree": 1, "disagree": 1}, "on_each_pair's_order": {"agree": 1, "disagree": 0}, "mean_difference": 0.67, "mean_absolute_difference_as_percent_of_the_mean_size": 181.1, "mean_absolute_difference_in_changes_between_members_as_percent_of_their_mean_size": 75.7}, "ωB97M-V on a cluster against r²SCAN+rVV10": {"on_each_member's_sign": {"agree": 2, "disagree": 0}, "on_each_pair's_order": {"agree": 1, "disagree": 0}, "mean_difference": 0.225, "mean_absolute_difference_as_percent_of_the_mean_size": 60.8, "mean_absolute_difference_in_changes_between_members_as_percent_of_their_mean_size": 28.4}}}, {"quantity": "the adsorption energy, in eV", "methods_and_checks": ["Plane-wave PAW DFT on slabs in VASP 6.6.1, with no zero-point terms. A learned potential proposed the structures, r²SCAN+rVV10 converged them, and any other method is a single point on those. Where 17 saddles from the same search were set against experiments, mostly for small molecules on silicon and metals, r²SCAN+rVV10's energy from the gas was off by 0.38 eV on average (70% of their mean size), and too low in 16. Against seven measured activation energies of eliminations from silanes, halodisilanes and germanes in the gas, r²SCAN+rVV10 with zero-point terms was off by 0.18 eV on average (8%), and missed our mark on the changes between like reactions (0.28 eV off, or about 100% of their mean size). On those molecules ωB97M-V (7%) and CCSD(T) (5%) met our marks. The highest step of one atom's removal didn't predict the measured activation energies of eight whole etches of Si and SiO₂, and missed our mark. Three of those, all by halogens or their atoms, had a stage for which no path to a stable product was found, and the other five were off by 0.8 eV on average (about 80%). These checks, and any counts of repeated searches, are from calculations in our DFT code, another code. The quickest 26 of 28 steps that were searched afresh in both codes had the same sort of outcome, though in one a search found only a part of the path. Their r²SCAN+rVV10 barriers and other energies differed by a mean 0.018 eV (under 2%), and by at most 0.05 eV but for two reaction energies (0.13 and 0.28 eV), whose searches probably found different products. The other 2 weren't compared. RPBE has no dispersion term, so can put a state that dispersion binds, as it does a large adsorbed molecule, far too high. The methods' agreement is therefore also counted without it. A value “on a cluster” is a hybrid's on the slab, corrected to the named method on a cluster that is cut from it, and so isn't independent of that hybrid's."], "members": [{"member": "H₂O", "note": "Its own record lists a doubt. The bond may stay as a dative one, so this is an addition across it.", "r²SCAN+rVV10": -1.44, "CCSD(T) on a cluster": -1.3, "HSE06-D3(BJ)": -1.31, "rev-vdW-DF2": -1.33, "RPBE": -0.65, "ωB97M-V on a cluster": -1.32}, {"member": "none", "note": "Its own record lists a doubt. The bond may stay as a dative one, so this is an addition across it.", "r²SCAN+rVV10": -0.83, "CCSD(T) on a cluster": -0.72, "HSE06-D3(BJ)": -0.73, "rev-vdW-DF2": -0.77, "RPBE": -0.42, "ωB97M-V on a cluster": -0.74}], "agreement": {"margin": 0.03, "all methods but CCSD(T) on a cluster and RPBE and ωB97M-V on a cluster": {"on_each_member's_sign": {"agree": 2, "disagree": 0}, "on_each_pair's_order": {"agree": 1, "disagree": 0}}, "all methods": {"on_each_member's_sign": {"agree": 2, "disagree": 0}, "on_each_pair's_order": {"agree": 1, "disagree": 0}}, "HSE06-D3(BJ) against r²SCAN+rVV10": {"on_each_member's_sign": {"agree": 2, "disagree": 0}, "on_each_pair's_order": {"agree": 1, "disagree": 0}, "mean_difference": 0.115, "mean_absolute_difference_as_percent_of_the_mean_size": 10.1, "mean_absolute_difference_in_changes_between_members_as_percent_of_their_mean_size": 4.9}, "rev-vdW-DF2 against r²SCAN+rVV10": {"on_each_member's_sign": {"agree": 2, "disagree": 0}, "on_each_pair's_order": {"agree": 1, "disagree": 0}, "mean_difference": 0.085, "mean_absolute_difference_as_percent_of_the_mean_size": 7.5, "mean_absolute_difference_in_changes_between_members_as_percent_of_their_mean_size": 8.2}, "CCSD(T) on a cluster against r²SCAN+rVV10": {"on_each_member's_sign": {"agree": 2, "disagree": 0}, "on_each_pair's_order": {"agree": 1, "disagree": 0}, "mean_difference": 0.125, "mean_absolute_difference_as_percent_of_the_mean_size": 11.0, "mean_absolute_difference_in_changes_between_members_as_percent_of_their_mean_size": 4.9}, "RPBE against r²SCAN+rVV10": {"on_each_member's_sign": {"agree": 2, "disagree": 0}, "on_each_pair's_order": {"agree": 1, "disagree": 0}, "mean_difference": 0.6, "mean_absolute_difference_as_percent_of_the_mean_size": 52.9, "mean_absolute_difference_in_changes_between_members_as_percent_of_their_mean_size": 62.3}, "ωB97M-V on a cluster against r²SCAN+rVV10": {"on_each_member's_sign": {"agree": 2, "disagree": 0}, "on_each_pair's_order": {"agree": 1, "disagree": 0}, "mean_difference": 0.105, "mean_absolute_difference_as_percent_of_the_mean_size": 9.3, "mean_absolute_difference_in_changes_between_members_as_percent_of_their_mean_size": 4.9}}}, {"quantity": "the reaction energy, in eV", "methods_and_checks": ["Plane-wave PAW DFT on slabs in VASP 6.6.1, with no zero-point terms. A learned potential proposed the structures, r²SCAN+rVV10 converged them, and any other method is a single point on those. Where 17 saddles from the same search were set against experiments, mostly for small molecules on silicon and metals, r²SCAN+rVV10's energy from the gas was off by 0.38 eV on average (70% of their mean size), and too low in 16. Against seven measured activation energies of eliminations from silanes, halodisilanes and germanes in the gas, r²SCAN+rVV10 with zero-point terms was off by 0.18 eV on average (8%), and missed our mark on the changes between like reactions (0.28 eV off, or about 100% of their mean size). On those molecules ωB97M-V (7%) and CCSD(T) (5%) met our marks. The highest step of one atom's removal didn't predict the measured activation energies of eight whole etches of Si and SiO₂, and missed our mark. Three of those, all by halogens or their atoms, had a stage for which no path to a stable product was found, and the other five were off by 0.8 eV on average (about 80%). These checks, and any counts of repeated searches, are from calculations in our DFT code, another code. The quickest 26 of 28 steps that were searched afresh in both codes had the same sort of outcome, though in one a search found only a part of the path. Their r²SCAN+rVV10 barriers and other energies differed by a mean 0.018 eV (under 2%), and by at most 0.05 eV but for two reaction energies (0.13 and 0.28 eV), whose searches probably found different products. The other 2 weren't compared. RPBE has no dispersion term, so can put a state that dispersion binds, as it does a large adsorbed molecule, far too high. The methods' agreement is therefore also counted without it. A value “on a cluster” is a hybrid's on the slab, corrected to the named method on a cluster that is cut from it, and so isn't independent of that hybrid's. A relay comes back unchanged, so it can't change this energy. Any differences here only show which forms of the surface and the product each case's search found."], "members": [{"member": "H₂O", "note": "Its own record lists a doubt. The bond may stay as a dative one, so this is an addition across it.", "r²SCAN+rVV10": -0.09, "CCSD(T) on a cluster": 0.06, "HSE06-D3(BJ)": 0.02, "rev-vdW-DF2": -0.03, "RPBE": 0.37, "ωB97M-V on a cluster": -0.01}, {"member": "none", "note": "Its own record lists a doubt. The bond may stay as a dative one, so this is an addition across it. It's to the lowest product found. The path's own is -0.02 eV in r²SCAN+rVV10.", "r²SCAN+rVV10": -0.09, "HSE06-D3(BJ)": 0.02, "rev-vdW-DF2": -0.04, "RPBE": 0.37}], "agreement": {"margin": 0.03, "all methods but CCSD(T) on a cluster and RPBE and ωB97M-V on a cluster": {"on_each_member's_sign": {"agree": 0, "disagree": 0, "too_close_to_tell": 2}, "on_each_pair's_order": {"agree": 0, "disagree": 0, "too_close_to_tell": 1}}, "all methods": {"on_each_member's_sign": {"agree": 0, "disagree": 2}, "on_each_pair's_order": {"agree": 0, "disagree": 0, "too_close_to_tell": 1}}, "HSE06-D3(BJ) against r²SCAN+rVV10": {"on_each_member's_sign": {"agree": 0, "disagree": 0, "too_close_to_tell": 2}, "on_each_pair's_order": {"agree": 0, "disagree": 0, "too_close_to_tell": 1}, "mean_difference": 0.11, "mean_absolute_difference_as_percent_of_the_mean_size": 122.2, "mean_absolute_difference_in_changes_between_members_as_percent_of_their_mean_size": null}, "rev-vdW-DF2 against r²SCAN+rVV10": {"on_each_member's_sign": {"agree": 1, "disagree": 0, "too_close_to_tell": 1}, "on_each_pair's_order": {"agree": 0, "disagree": 0, "too_close_to_tell": 1}, "mean_difference": 0.055, "mean_absolute_difference_as_percent_of_the_mean_size": 61.1, "mean_absolute_difference_in_changes_between_members_as_percent_of_their_mean_size": null}, "RPBE against r²SCAN+rVV10": {"on_each_member's_sign": {"agree": 0, "disagree": 2}, "on_each_pair's_order": {"agree": 0, "disagree": 0, "too_close_to_tell": 1}, "mean_difference": 0.46, "mean_absolute_difference_as_percent_of_the_mean_size": 511.1, "mean_absolute_difference_in_changes_between_members_as_percent_of_their_mean_size": null}}}]}